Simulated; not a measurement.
{"formula": "NiRuRhIr", "space_group": "R3m", "property": "electric field gradients and quadrupole couplings", "method": {"name": "r²SCAN", "program": "our DFT code", "known_error": "These runs use our DFT code's usual PAW data, as the ground state did."}, "notes": ["The gradients are for atoms at rest. Vzz is the tensor's principal value of largest size. A coupling is the size of eQVzz/h, for the isotope's tabulated quadrupole moment Q (Stone, IAEA, INDC(NDS)-0833, 2021).", "Spin–orbit coupling is left out, which can move the gradients at and beside Ir. In our tests it moved some heavy elements' by next to nothing, and Bi's in Bi₂Se₃ by over half.", "The gradients are those of the magnetic state, whose order, uneven filling of the orbitals or slight distortion can give a site a gradient or an asymmetry that the structure's symmetry forbids. Where it makes a site's atoms differ, the largest is given. An NQR line leaves out the hyperfine field of that order, which would split it.", "The remaining notes are on the crystal's structure and ground state.", "r²SCAN can give a metal moments that are too large, or that the real one lacks, and can choose the wrong order."], "caution": "Some of these results are doubtful; see the notes after them.", "values": {"sites": {"Ni": {"Vzz_1e21_V_per_m2": 1.04, "asymmetry": 0.0, "isotope": "61Ni", "quadrupole_coupling_size_MHz": 4.09, "highest_NQR_line_MHz": 2.04}, "Ru": {"Vzz_1e21_V_per_m2": null}, "Rh": {"Vzz_1e21_V_per_m2": null}, "Ir": {"Vzz_1e21_V_per_m2": 4.08, "asymmetry": 0.0, "Vzz_axis": "along c", "isotope": "191Ir", "quadrupole_coupling_size_MHz": 80.5, "highest_NQR_line_MHz": 40.2}}}, "structure": {"cell": {"a": 2.683, "c": 25.356}, "sites": [["Ni", "3a", 0, 0, 0], ["Ru", "3a", 0, 0, 0.1661], ["Rh", "3a", 0, 0, 0.5844], ["Ir", "3a", 0, 0, 0.4146]], "relaxed_in": "r²SCAN", "starting_structure": "a calculated one from the Alexandria database"}, "ground_state": {"method": "r²SCAN", "program": "our DFT code", "energy_above_hull_meV_per_atom": 68, "magnetic_order": "antiferromagnetic", "kind_of_order_is_decided_in_this_method": false}, "notes_on_the_results": {"notes": ["In 10²¹ V/m², Vzz comes out as +0.07 (asymmetry 0.00) at Ru and +0.22 (asymmetry 0.00) at Rh. That isn't given as a value, since it changes much with the k-points.", "At Ir, a coarser mesh of k-points changes the gradient by 10%.", "By Löwdin's projections in our DFT code, Ir's d orbitals hold 7.87 electrons, and dxy + dx²−y² − (dxz + dyz)/2 − dz² is −0.06, with z along the axis of Vzz. These counts move charge from anions to cations, so they compare only between sites with like neighbours, and to about 0.03 electron. A positive imbalance makes Vzz more positive, but uneven p orbitals, which aren't counted, often outweigh it.", "The gradient at Ir is less sure than the known error says.", "The gradient at Ni is less sure than the known error says. In our repeats of gradients over 0.3 × 10²¹ V/m² that passed our other checks, our DFT code's and VASP's sizes differed by over a quarter at 17 of 48 sites of Ni, against 4% of the sites of most other elements.", "At Ni, a coarser mesh of k-points may change the gradient by up to a quarter, or by 0.04 × 10²¹ V/m² where it is small.", "The remaining notes are on the crystal's structure and ground state.", "The magnetic order is undecided, since the lowest states are too close to rank with confidence."]}, "run_times": {"this_property": ["Our DFT code, r²SCAN single point with electric field gradients (8 atoms, 4,096 k-points, spin-polarised): 2.2 min on 16 vCPUs (Intel Xeon).", "Our DFT code, r²SCAN single point with electric field gradients on a coarser k-mesh as a check (8 atoms, 1,728 k-points, spin-polarised): 6.7 min on 4 vCPUs (Intel Xeon).", "Our DFT code, r²SCAN single point (8 atoms, 2,700 k-points, spin-polarised): 2.3 min on 16 vCPUs (AMD EPYC).", "Together these used 1.7 vCPU-hours."]}}